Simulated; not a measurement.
{"formula": "Li4BeH6", "space_group": "Cc", "property": "Bader charges", "method": {"name": "r²SCAN, with Bader's analysis of the density", "program": "our DFT code", "known_error": "In our tests on over 100 crystals, our DFT code's and VASP's mean charges of an element differed by 0.01 e in the median, and by about 0.3 e at most, in perchlorates, where our DFT code's match a calculation with all the electrons."}, "notes": ["A Bader charge is not an oxidation state: in a salt it's usually smaller, and in an alloy it also counts how the atoms share the space.", "Our own script averages the atoms' charges, and gives any maximum of the density on a bond between two like atoms of a non-metal or metalloid to those atoms.", "The remaining notes are on the crystal's structure and ground state.", "The gap in r²SCAN is typically 20 to 30% too narrow, by our tests."], "values": {"mean_charges_e": {"Li": 0.88, "Be": 1.62, "H": -0.86}, "mean_basin_volumes_Å3": {"Li": 3.7, "Be": 2.1, "H": 13.8}}, "structure": {"cell": {"a": 9.112, "b": 5.125, "c": 9.211, "beta": 112.44}, "sites": [["Li", "4a", 0, 0.0921, 0], ["Li", "4a", 0.1278, 0.3075, 0.3455], ["Li", "4a", 0.3072, 0.3757, 0.6847], ["Li", "4a", 0.346, 0.1098, 0.9927], ["Be", "4a", 0.0662, 0.2222, 0.7494], ["H", "4a", 0.1077, 0.4534, 0.6841], ["H", "4a", 0.1295, 0.26, 0.9165], ["H", "4a", 0.1387, 0.0013, 0.2106], ["H", "4a", 0.3207, 0.244, 0.505], ["H", "4a", 0.3978, 0.2944, 0.1836], ["H", "4a", 0.4473, 0.2853, 0.8818]], "relaxed_in": "r²SCAN", "starting_structure": "a calculated one from the Alexandria database"}, "ground_state": {"method": "r²SCAN", "program": "our DFT code", "energy_above_hull_meV_per_atom": 20, "magnetic_order": "none"}, "run_times": {"this_property": ["Our DFT code, r²SCAN single point with Bader charges (22 atoms, 192 k-points): 11 s on 16 vCPUs (Intel Xeon)."]}}